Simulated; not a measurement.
{"fragment": "SiClN(CH3)2", "formula": "SiC2H6NCl", "face": "ZrSi₂(021)", "about": "Part of a network of reactions for the thermal atomic layer deposition of ZrSi2 on itself. The slab was cut from the crystal at rev-vdW-DF2's lattice (a = 3.698, b = 14.789, c = 3.674 Å), and is 8.9 Å thick, with its lowest 56% of atoms held and Si outermost. In rev-vdW-DF2 it had the lowest surface energy, by only 2.8%, of 36 endings of 9 low-index faces that aren't polar, each in its smallest cell, at chemical potentials midway between those of the film's equilibria with its two neighbouring solids. In rev-vdW-DF2's tests of this slab with Cl, CO and an adatom, a finer k-mesh than the energies' moved an energy of adsorption by up to 0.02 eV (1.3%), a wider cell (where the site was the same) by 0.03 eV (2.3%), and more held layers by 0.10 eV (7.1%), where the percentages are of those energies' mean size. By rev-vdW-DF2's static energies this ending would take up more Si even at the film's Si-poor limit, so a lone fragment here binds to a face that would probably be partly covered.", "method": "Plane-wave PAW DFT. rev-vdW-DF2 made the structures and vibrations, from starts that learned potentials proposed, and r²SCAN+rVV10, optB88-vdW and RPBE are single points on those structures. optB88-vdW is close kin to rev-vdW-DF2, so their agreement shows little, and RPBE has no dispersion, so it binds large fragments too weakly. A star marks what is adsorbed. Each fragment is alone in its cell on a clean face, where a film that grows is crowded and rough. Energies are electronic, with no zero-point energy unless they say so. The slab is Zr18Si36, with its lowest 30 atoms held, in a cell of 0.92 nm² by 27.5 Å, with a dipole correction. Its k-mesh is 2×2 shifted for structures and 3×3 for energies, which are extrapolated from a Gaussian smearing of 0.2 eV. Each energy had a search for lower electronic states. rev-vdW-DF2's also tested for a magnet, and the other methods have spin only where it found one. Free molecules and solids were relaxed in rev-vdW-DF2 too, in cells and meshes of their own, and each method has one cutoff for them and the slab. Atoms count as bonded within 1.22 times the sum of their covalent radii plus 0.1 Å, and hollows of different stacking aren't told apart. Wavenumbers are with the slab held still, so by the reduced mass the stretch of a bond to one of its atoms is too low, by up to about half where that atom is much the lighter.", "search": "The learned potential PET-MAD relaxed 112 starts, which were made by docking it at random sites. It then tried 96 changes to the lowest. Another learned potential relaxed 144 more starts. DFT relaxed 5 of the proposed structures.", "known_errors": ["Against 9 binding energies of H, O and small molecules on Ru, Rh and Ir, derived from measurements, the mean absolute error was 0.33 eV (29% of the mean size) in rev-vdW-DF2, 0.49 (43%) in r²SCAN+rVV10, 0.33 (29%) in optB88-vdW and 0.29 (25%) in RPBE. In rev-vdW-DF2, all of them were too strong. RPBE's error is mostly that of NH₃ and two alkanes, which it binds too weakly or not at all. In rev-vdW-DF2, 7 differences between them of over 0.2 eV (0.61 on average) were 25% off, and 100% had the right sign. So rev-vdW-DF2 missed our pass mark (0.2 eV and 25%, with differences under 50% off and 85% right in sign). Trends between faces are barely tested. No measured case had a halogen, a precursor or a large ligand, or was on Mo or a compound.", "A random 75 early fragments were searched again, about three times as hard and from another seed. In rev-vdW-DF2 that found a state over 0.1 eV lower (3% of a mean formation energy) in 6 of them, by at most 0.8 eV. The larger ones among them had had about 50 to 65 starts on PET-MAD, where later ones have 112."], "first_starts_that_became_something_else_on_PET-MAD": {"SiN(CH3)2* + Cl*": 9}, "formation_energy_eV": {"reaction": "2 CH4(g) + NH3(g) + SiH4(g) + HCl(g) → SiClN(CH3)2* + 5 H2(g)", "rev-vdW-DF2": -0.45, "r²SCAN+rVV10": -0.31, "optB88-vdW": -0.46, "RPBE": 1.21, "range": "1.67 eV, 275% of their mean size (0.15 eV without RPBE)", "signs": "differ, but only by RPBE's"}, "in_rev-vdW-DF2": {"bonded": "Si to 2 Si and 2 Zr", "bonds_to_the_slab_Å": {"Si10–Si(s)": [2.35, 2.4], "Si10–Zr(s)": [2.98, 3.12]}, "own_bonds_Å": {"C1–N5": 1.48, "N5–C6": 1.48, "N5–Si10": 1.79, "Si10–Cl11": 2.11}, "bader_charge_e": -0.22, "bader_charges_e": {"C1": 0.29, "N5": -1.39, "C6": 0.29, "Si10": 1.25, "Cl11": -0.74}, "work_function_eV": {"clean": 4.95, "with_it": 4.53}, "d_band_centre_of_the_bonded_atoms_when_clean_eV": 1.29, "largest_move_of_a_slab_atom_Å": 0.16, "wavenumbers_cm-1": "63 65 93 106 138 175 188 249 267 297 355 385 417 481 618 905 1007 1072 1095 1124 1206 1379 1406 1412 1430 1435 1451 2902 2905 2965 2972 3008 3011", "poses_and_their_eV_above_it_on_the_structures_mesh": [["Si to 2 Si and 2 Zr", 0.0], ["N to 1 Si; Si to 2 Si and 1 Zr", 0.03], ["Si to 2 Si and 1 Zr", 0.04], ["Si to 2 Si and 2 Zr; Cl to 1 Zr", 0.09]], "structure_Å": "C1 0.00 0.00 2.22; H2 -0.62 -0.90 2.35; H3 -0.54 0.71 1.58; H4 0.16 0.46 3.21; N5 1.30 -0.38 1.61; C6 1.94 -1.34 2.53; H7 2.93 -1.63 2.16; H8 1.32 -2.24 2.62; H9 2.06 -0.89 3.54; Si10 2.32 0.99 1.09; Cl11 2.88 2.04 2.83; Zr(s) 1.45 -0.94 -1.19; Zr(s) 3.56 2.20 -1.34; Si(s) 0.83 1.89 -0.49; Si(s) 4.08 -0.29 0.08"}, "run_times": ["a search for a fragment's poses with the learned potential PET-MAD (65 atoms): 372 s on 16 vCPUs (Intel Xeon).", "relaxations with a learned potential, and not DFT (65 atoms): 24 s on one shared H100.", "rev-vdW-DF2 relaxation of a slab, 6 runs (54 to 65 atoms): 18 to 263 s each on 16 vCPUs (AMD EPYC, Intel Xeon).", "rev-vdW-DF2 single point on a slab, with a search for lower electronic states, 4 runs (54 to 65 atoms): 10 to 330 s each on 16 vCPUs (AMD EPYC, Intel Xeon).", "r²SCAN+rVV10 single point on a slab, with a search for lower electronic states, 2 runs (54 to 65 atoms): 156 to 227 s each on 16 vCPUs (Intel Xeon).", "optB88-vdW single point on a slab, with a search for lower electronic states, 2 runs (54 to 65 atoms): 23 to 75 s each on 16 vCPUs (AMD EPYC, Intel Xeon).", "RPBE single point on a slab, with a search for lower electronic states, 2 runs (54 to 65 atoms): 33 to 42 s each on 16 vCPUs (Intel Xeon).", "rev-vdW-DF2 force constants of an adsorbate by finite differences in the DFT code, 2 runs (65 atoms): 266 to 730 s each on 16 vCPUs (AMD EPYC, Intel Xeon)."]}